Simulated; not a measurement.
{"subject": "rutile GeO₂ with Cl on 1.04% of the O sites (7.5×10²⁰ cm⁻³)", "series": ["Dopants on 1.04% of the O sites of rutile GeO₂ (7.5×10²⁰ cm⁻³)", "Cl on O in rutile GeO₂"], "host": {"name": "rutile GeO₂", "space_group": "P4_2/mnm", "conventional_vectors_ang": {"a": [4.412, 0.0, 0.0], "b": [0.0, 4.412, 0.0], "c": [0.0, 0.0, 2.87]}, "about": "Its lattice was relaxed beforehand in our DFT code, with r²SCAN.", "conduction_edge_at": "Γ", "valence_edge_at": "Γ"}, "cell": {"about": "One neutral dopant in a periodic cell with the undoped lattice, so the dopants form an ordered array, all of them substitutional, with no pairs, clusters or compensating defects. It doesn't show whether so much can be dissolved, or how much of it would be active in a real sample. In particular, one neutral dopant can't form a negative DX centre by taking another's electron.", "formula": "Ge48O95Cl", "nearest_dopants_apart_ang": 12.3, "vectors_ang": [[8.823, 0.0, 8.61], [0.0, 8.823, 8.61], [0.0, -8.823, 8.61]]}, "structure": {"method": "r²SCAN in VASP 6.6.1 (our patched build), on a k-mesh of 3×3×3, through Γ, with our own optimiser. PBEsol first relaxed 6 starts with no symmetry in a cell of 72 atoms: the dopant on its site, with its neighbours moved out or in, with a bond broken in either of two ways, and shaken. r²SCAN then relaxed the lowest few there, each with the symmetry that it nearly had, and the best once more with no symmetry and a bond stretched. The lowest, and up to three others that might be lower at this concentration, were then relaxed in this cell. A form with less symmetry is taken only if it's lower by about 0.03 eV. In r²SCAN, a dopant whose valence differs from the replaced atom's began with a moment, and unless one is given lost it, or was lower without it. A hybrid's own relaxation, which wasn't run, might trap a carrier that this leaves free.", "site": "O site, beside 3 Ge", "point_group": "mm2", "keeps_the_site's_symmetry": true, "dopant's_move_ang": 0.09, "bonds_ang": ["Ge 2.176", "Ge 2.188", "Ge 2.188"], "the_replaced_atom's_bonds_ang": ["Ge 1.878", "Ge 1.878", "Ge 1.908"], "atoms_near_the_dopant_ang": ["Cl 0.000 0.000 0.000", "Ge -1.539 -1.539 0.000", "Ge 1.069 1.069 1.582", "Ge 1.069 1.069 -1.582", "O 1.808 1.808 0.000", "O -0.506 -2.212 -1.434", "O -0.506 -2.212 1.434", "O -2.212 -0.506 -1.434", "O -2.212 -0.506 1.434", "O -0.368 2.307 1.457", "O 2.307 -0.369 1.457", "O -0.368 2.307 -1.458", "O 2.307 -0.369 -1.458", "O 0.091 0.091 2.881", "O 0.091 0.091 -2.881", "O 1.748 -2.589 0.000", "O -2.589 1.748 0.000", "Ge -1.269 3.142 0.000", "Ge 3.142 -1.269 0.000", "Ge -1.291 -1.291 2.874", "Ge -1.291 -1.291 -2.874", "Ge 0.917 -3.498 -1.433", "Ge 0.917 -3.498 1.433", "Ge -3.498 0.917 -1.433", "Ge -3.498 0.917 1.433", "O -2.764 -2.764 0.000", "O 1.831 1.831 2.990", "O 1.831 1.831 -2.990"]}, "lattice_strain": {"method": "r²SCAN in VASP 6.6.1 (our patched build): the doped cell's stress, less the undoped cell's and corrected for the plane waves' cutoff and the forces left on its atoms, over the host's stiffness. This is the strain that would free the cell, to first order, averaged over the dopant's orientations. It includes the free carriers' own effect. The bands below are at the undoped lattice, and the gap's further change is the undoped host's under this strain, in r²SCAN.", "known_error": "Against measured lattices, for 17 dopants in Si, Ge, diamond, GaAs, GaSb and two oxides, the median error in the strain over the dopants' density was 0.25 Å³, or 9%, with every sign right, which passed our check. In those oxides, Nb's in SrTiO₃ was 1% too large, and Sn's in In₂O₃ 37% too small. It has no layered host.", "mean_linear_strain_percent": 0.481, "by_axis_percent": {"across c": 0.515, "along c": 0.412}, "linear_strain_over_the_dopants'_density_ang3": 6.45, "gap's_further_change_eV": -0.192}, "bands": {"method": "Each method is a self-consistent run in VASP 6.6.1 (our patched build) on the structure above, with a Gaussian smearing of 0.08 eV and no spin–orbit coupling. Our own script unfolds its orbitals by projecting them on the host's Bloch states. A doped cell's band edge is where most of the weight of the host's edge state has gone, so the dopant's own states may lie in the gap beyond it. Where the dopant splits degenerate states, an edge or valley is the mean of those that fold onto one k-point of the cell. Changes are from the same cell with no dopant, and an edge's own shift is against the mean potential at the cores of the host's atoms beyond the dopant's neighbours. A share on an atom is that of the weight within all the atoms' spheres. Carriers count as free where over half of their orbital (or 35%, if that gives a whole number of them) lies on the host's few states nearest the edge, or nearly all on its nearest dozen, and the edge itself holds some. Two filled orbitals that share one such state evenly count as one. The plane waves reach 430 eV, with the PAW files Cl_GW, Ge_d_GW and O_GW. The undoped host's Fermi surface for that many carriers comes from fine k-meshes of its primitive cell, in the same method, at 0 K, and gives the rigid bands' values. The unfolded band's shift and slope at one pair of k-points then give the values with the dopant, and those with the same carriers in a uniform background in its place. Those points lie away from the array's Bragg planes, on HSE06's surface for the nearest of 0.5, 1, 2 or 3 carriers in the cell. An ordered array also slows an orbital just by mixing in the host's states that it folds nearby, as a random alloy wouldn't. So the slope is divided by that which the same mixture of up to 14 of the nearest would have in the rigid bands. The Fermi level and the edges keep the array's repulsion between those states, except among nearly level ones, whose mean is taken. The optical mass is ne²/ε₀ωp², with ωp unscreened, so a measured plasma edge lies lower by about √ε∞. It has no enhancement by phonons. None of these functionals has the carriers' dynamical screening, which narrows a real doped crystal's gap, and only the hybrid has part of their exchange. The absorption edge is the lowest vertical transition that the carriers don't block, whether or not it's allowed, with no excitons or band tails. The band that holds no carriers is taken to shift as its edge does. The array folds host states near the conduction edge onto each other, and the dopant's self-consistent potential mixes them. The scattering potential is the root-mean-square matrix element between those that first become nearly level, about 1.07 eV from the edge and 0.62 Å⁻¹ apart, times the cell's volume. Where a second band is nearly level at the same wavevector, the mean includes the element with it too, which may be zero by symmetry. In the Born approximation the rate of scattering between them goes as its square. It isn't a mobility, and says nothing of scattering between other states. It's left out where the dopant mixes them strongly with further levels.", "known_error": "The masses missed our check against measured plasma energies: for 10 pairs of host and dopant, HSE06's median error was 32%, and the meta-GGAs' 19 to 34%. In HSE06, Mo in In₂O₃ got no mass, and counts as a miss. P in Ge was within 1%, Sn in In₂O₃ about 10% too light, C in GaAs 45% too heavy, and Nb in SrTiO₃ 65% too light. Two labs' masses for Al in ZnO themselves differ by a factor of 1.8. The rise of the absorption edge, or of the Fermi level over the valence edge, missed our check: for 10 donors in oxides and GaN, HSE06's was always above the measured one, by a median of 0.24 eV, or 82%, and the meta-GGAs' by 0.23 to 0.29 eV. It had the right order in 39 of the 41 pairs of one lab's samples that differ by over 0.05 eV. The gap's narrowing by carriers missed our check: for Si in β-Ga₂O₃ and Zn in GaAs, HSE06 gave only about 12% of that inferred from measurements, and the meta-GGAs about 5%. In our tests on F in ZnO and Al in Si, a cutoff of 620 eV with finer grids moved the meta-GGAs' change of gap, Fermi level and mass by at most 1%. For Al in 54 atoms of Si, a finer k-mesh moved HSE06's by 3%, 1% and under 1%. The array's shape matters. For 147 dopants in two shapes of cell, scaled to one concentration, r²SCAN's change of gap differed by a median of 0.012 eV (28% of it), and for one in ten by over 0.04 eV, or more than its own size. Between two shapes of cell, for 120 donors and acceptors in r²SCAN, the dopant's effect on the Fermi level differed by a median of 0.006 eV (2% of its depth), and for one in ten by over 0.04 eV (9%). Its effect on the mass differed by under 4% of the mass for nine in ten.", "r²SCAN, a meta-GGA": {"k_mesh": "3×3×3, through Γ", "spin": "It was run without spin.", "outcome": "Each dopant gives 1 free electron to the host's conduction band, or 7.5×10²⁰ cm⁻³.", "undoped_gap_eV": 2.453, "gap_change_eV": -0.008, "conduction_edge": {"shift_eV": -0.022, "weight_kept_percent": 99, "on_the_dopant_percent": 0.7}, "valence_edge": {"shift_eV": -0.015, "weight_kept_percent": 98, "on_the_dopant_percent": 0.7}, "free_electrons": {"with_the_dopant": {"fermi_level_above_the_conduction_edge_eV": 0.878, "fermi_level_above_the_valence_edge_eV": 3.323, "absorption_edge's_rise_eV": 1.017, "optical_mass_in_electron_masses": 0.421, "unscreened_plasma_energy_eV": 1.56}, "undoped_in_a_uniform_background": {"gap_change_eV": 0.001, "fermi_level_above_the_conduction_edge_eV": 0.897, "absorption_edge's_rise_eV": 1.046, "optical_mass_in_electron_masses": 0.412, "unscreened_plasma_energy_eV": 1.58}, "undoped_with_rigid_bands": {"fermi_level_above_the_conduction_edge_eV": 0.896, "absorption_edge's_rise_eV": 1.043, "optical_mass_in_electron_masses": 0.412, "optical_mass_by_axis": {"across c": 0.447, "along c": 0.356}, "unscreened_plasma_energy_eV": 1.58, "states_at_the_fermi_level_per_eV_cm3": 1.5e+21}, "rigid_bands'_change_with_spin_orbit_coupling": {"fermi_level's_depth_eV": 0.0, "optical_mass_percent": 0}}, "band_at_the_fermi_surface": {"slope_over_the_undoped_band's": 0.98, "with_only_the_seven_nearest_put_down_to_the_array": 0.98, "with_the_array's_own_slowing": 0.96, "weight_kept_percent": 97, "on_the_dopant_percent": 1.0, "mostly_in_its_shell": "s", "on_the_replaced_atom_when_undoped_percent": 0.5}, "scattering_potential_for_electrons_eV_ang3": 87.0}, "TASK, a meta-GGA made for band gaps": {"k_mesh": "3×3×3, through Γ", "spin": "It was run without spin.", "outcome": "Each dopant gives 1 free electron to the host's conduction band, or 7.5×10²⁰ cm⁻³.", "undoped_gap_eV": 3.378, "gap_change_eV": -0.022, "conduction_edge": {"shift_eV": -0.036, "weight_kept_percent": 98, "on_the_dopant_percent": 0.8}, "valence_edge": {"shift_eV": -0.015, "weight_kept_percent": 98, "on_the_dopant_percent": 0.7}, "free_electrons": {"with_the_dopant": {"fermi_level_above_the_conduction_edge_eV": 0.811, "fermi_level_above_the_valence_edge_eV": 4.168, "absorption_edge's_rise_eV": 0.941, "optical_mass_in_electron_masses": 0.439, "unscreened_plasma_energy_eV": 1.53}, "undoped_in_a_uniform_background": {"gap_change_eV": -0.006, "fermi_level_above_the_conduction_edge_eV": 0.836, "absorption_edge's_rise_eV": 0.982, "optical_mass_in_electron_masses": 0.426, "unscreened_plasma_energy_eV": 1.55}, "undoped_with_rigid_bands": {"fermi_level_above_the_conduction_edge_eV": 0.834, "absorption_edge's_rise_eV": 0.986, "optical_mass_in_electron_masses": 0.427, "optical_mass_by_axis": {"across c": 0.459, "along c": 0.375}, "unscreened_plasma_energy_eV": 1.55, "states_at_the_fermi_level_per_eV_cm3": 1.6e+21}}, "band_at_the_fermi_surface": {"slope_over_the_undoped_band's": 0.97, "with_only_the_seven_nearest_put_down_to_the_array": 0.97, "with_the_array's_own_slowing": 0.95, "weight_kept_percent": 96, "on_the_dopant_percent": 1.2, "mostly_in_its_shell": "s", "on_the_replaced_atom_when_undoped_percent": 0.4}, "scattering_potential_for_electrons_eV_ang3": 100.0}, "LAK, a meta-GGA made for gaps and bonding": {"k_mesh": "3×3×3, through Γ", "spin": "It was run without spin.", "outcome": "Each dopant gives 1 free electron to the host's conduction band, or 7.5×10²⁰ cm⁻³.", "undoped_gap_eV": 2.869, "gap_change_eV": -0.005, "conduction_edge": {"shift_eV": -0.021, "weight_kept_percent": 99, "on_the_dopant_percent": 0.7}, "valence_edge": {"shift_eV": -0.016, "weight_kept_percent": 98, "on_the_dopant_percent": 0.6}, "free_electrons": {"with_the_dopant": {"fermi_level_above_the_conduction_edge_eV": 0.853, "fermi_level_above_the_valence_edge_eV": 3.718, "absorption_edge's_rise_eV": 0.996, "optical_mass_in_electron_masses": 0.424, "unscreened_plasma_energy_eV": 1.56}, "undoped_in_a_uniform_background": {"gap_change_eV": 0.003, "fermi_level_above_the_conduction_edge_eV": 0.874, "absorption_edge's_rise_eV": 1.025, "optical_mass_in_electron_masses": 0.414, "unscreened_plasma_energy_eV": 1.58}, "undoped_with_rigid_bands": {"fermi_level_above_the_conduction_edge_eV": 0.874, "absorption_edge's_rise_eV": 1.022, "optical_mass_in_electron_masses": 0.415, "optical_mass_by_axis": {"across c": 0.449, "along c": 0.36}, "unscreened_plasma_energy_eV": 1.57, "states_at_the_fermi_level_per_eV_cm3": 1.6e+21}}, "band_at_the_fermi_surface": {"slope_over_the_undoped_band's": 0.98, "with_only_the_seven_nearest_put_down_to_the_array": 0.98, "with_the_array's_own_slowing": 0.96, "weight_kept_percent": 97, "on_the_dopant_percent": 1.0, "mostly_in_its_shell": "s", "on_the_replaced_atom_when_undoped_percent": 0.4}, "scattering_potential_for_electrons_eV_ang3": 89.0}, "no_result": {"HSE06": "It wasn't run in this cell."}, "agreement": "The methods agree on the number of free carriers. At the undoped lattice the gap changes by no more than 0.01 eV in r²SCAN and LAK, and narrows in TASK. Against the rigid bands', the optical mass changes by no more than 8% in r²SCAN, TASK and LAK."}, "run_times": ["PBEsol relaxation of a doped cell in VASP, 6 runs (72 atoms): 278 to 656 s each on 8 vCPUs (AMD EPYC, Intel Xeon).", "r²SCAN relaxation of a doped cell in VASP, 3 runs (72 to 144 atoms): 1,416 to 5,755 s each on 32 vCPUs (AMD EPYC, Intel Xeon).", "r²SCAN bands of the doped cell in VASP (144 atoms): 1,571 s on 32 vCPUs (AMD EPYC).", "r²SCAN bands of the undoped cell in VASP (144 atoms): 1,900 s on 32 vCPUs (Intel Xeon).", "r²SCAN bands of the undoped cell with carriers in a uniform background in VASP (144 atoms): 1,897 s on 32 vCPUs (Intel Xeon).", "TASK bands of the doped cell in VASP (144 atoms): 2,685 s on 32 vCPUs (Intel Xeon).", "TASK bands of the undoped cell in VASP (144 atoms): 1,331 s on 32 vCPUs (Intel Xeon).", "TASK bands of the undoped cell with carriers in a uniform background in VASP (144 atoms): 1,499 s on 32 vCPUs (AMD EPYC).", "LAK bands of the doped cell in VASP (144 atoms): 2,073 s on 32 vCPUs (Intel Xeon).", "LAK bands of the undoped cell in VASP (144 atoms): 2,506 s on 32 vCPUs (AMD EPYC).", "LAK bands of the undoped cell with carriers in a uniform background in VASP (144 atoms): 2,001 s on 32 vCPUs (Intel Xeon).", "r²SCAN stress of the doped cell in VASP (144 atoms): 6,708 s on 32 vCPUs (Intel Xeon).", "r²SCAN stress of the undoped cell in VASP (144 atoms): 1,690 s on 32 vCPUs (Intel Xeon)."]}